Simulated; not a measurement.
{"material": "amorphous SiO₂/largely crystalline HfO₂ with an oxide layer of 50% Ca and 50% Y", "family": "dipole layers between amorphous silica and largely crystalline hafnia", "design": {"dopant": "Ca", "codopant": "Y", "share": 50}, "added_cations_1e14_per_cm2": {"Ca": 3.63, "Y": 3.63}, "method": "Learned potentials made this structure. NEP89 quenched the two films, and PET-MAD relaxed them, and then, with every mass set to 25 u, melted the middle of the stack at 5000 K, held it at 3200 K for 4.5 ps, cooled it to 1400 K in 9 ps and then to 100 K, and relaxed it. r²SCAN at 500 eV (PAW, Γ point, dipole correction) then relaxed it for up to 12 steps, towards 0.12 eV/Å. Atoms tagged 0 stayed where the potentials put them, and those tagged 2 moved as one body. The undoped stacks' and crystalline oxides' values were calculated beforehand in the DFT code, with the same PAW files. A threshold shift is the vacuum step of a blank, which is the same stack with a layer of HfO₂, less this stack's.", "check_against_measurements": "This method missed its check: for six elements, differences between mean shifts were 0.32 V off, where 0.25 was allowed and predicting no change gives 0.44. That supports a large change's direction, and not its size. The other quantities are unchecked. No measured shift was compared for Ca. Measured with Y alone, in other stacks: −0.14 V for 0.1 nm of its oxide, and −0.22 V for 0.7 nm (Zheng et al., IEEE Transactions on Electron Devices, 2022).", "limits": "There is no silicon channel, gate metal or fixed charge, and the layer was put at the interface by hand. The potentials have no explicit long-range electrostatics. PET-MAD's energies favour large dipoles more than r²SCAN's do, so it probably exaggerates differences between layers. The slab's free faces can set its gap. The melt's height is fixed by an assumed volume for each oxide, which the added thickness mostly repeats.", "note": "This is one small glass. Its step scatters from glass to glass by 0.6 to 1.2 V, depending on the layer, so only the mean of many is a prediction. A state's shares are as the DFT code divides it among the atoms, and another division would give other shares.", "zero_of_the_shifts": "The blank only adds HfO₂ to HfO₂, which should shift nothing, yet its vacuum step lies 0.26 ± 0.05 V from that of the stack with no layer, for an unknown cause. So the zero of these shifts is unsure by about that much, and those from the blank were mostly more negative than the measured ones.", "threshold_shift_of_all_cells_V": {"mean": -0.735, "standard_error": 0.08, "cells": 128, "mean_from_the_stack_with_no_layer": -0.47}, "r2SCAN": {"vacuum_step_hafnia_less_silica_eV": -2.572, "slab_gap_eV": 2.7, "highest_filled_state_shares": {"O": 0.93, "Si": 0.07, "Hf": 0.0, "Ca": 0.0, "Y": 0.0}, "lowest_empty_state_shares": {"O": 0.39, "Si": 0.0, "Hf": 0.6, "Ca": 0.0, "Y": 0.0}, "threshold_shift_V": 0.731, "largest_force_left_eV_per_angstrom": 0.257, "dopants": {"Ca": {"effective_coordination_number": 5.05, "oxygen_bond_angstrom": 2.349, "share_of_its_oxygens_on_Si": 0.59, "share_of_its_oxygens_on_Hf": 0.53}, "Y": {"effective_coordination_number": 4.9, "oxygen_bond_angstrom": 2.244, "share_of_its_oxygens_on_Si": 0.32, "share_of_its_oxygens_on_Hf": 0.74}}, "Si_O_Si_bridges": 43, "oxygens_on_one_Si": 10, "O_O_bonds": 0}, "structure_from_the_learned_potentials": {"cell_angstrom": [10.5, 10.5, 29.0], "elements": "O Si O Si O O Si Si O Si O Si O O O O Si O O O O Si Si O O O Si O O O O O Si O O O O Si O O O O Si O O Si Si Si O O O Si O O Si O O O O O O Si Si O O O O O Si Si Si Si O Hf O O Hf O O O Hf Hf O O O Hf O Hf O Hf O O Hf O O O O Hf O O O O O Hf Hf O O Hf Hf O O Hf Hf O Hf O O Hf O O O O O O O O Hf O Hf O Hf O O O O O O Hf O O O Hf Hf Hf O O Ca O Ca Ca Y O O O O Ca O O Y O Y Y", "tags": "001110000111110001010111100110010101011101101011111100110110000000000011112222222112121111212222121111112121222222222121111222211122121211112111111111111111111111", "positions_angstrom": [[10.264, 2.8, 5.338], [2.263, 7.018, 6.883], [4.807, 5.493, 12.623], [8.776, 2.328, 13.896], [7.144, 6.419, 12.386], [3.798, 2.827, 8.128], [10.419, 5.594, 7.378], [8.931, 3.667, 5.847], [3.517, 6.931, 5.88], [5.746, 6.709, 13.223], [5.786, 1.948, 9.496], [4.29, 2.593, 9.621], [7.519, 3.974, 11.314], [5.189, 10.247, 10.872], [2.628, 7.058, 8.463], [5.298, 7.05, 7.704], [6.586, 6.3, 8.296], [9.081, 3.765, 14.566], [7.691, 7.498, 8.361], [10.0, 8.581, 10.108], [1.378, 5.684, 6.7], [10.053, 6.979, 9.775], [5.357, 1.995, 13.934], [9.112, 2.474, 9.784], [0.39, 0.191, 11.083], [4.754, 1.205, 6.186], [3.985, 2.627, 6.523], [7.509, 9.76, 9.71], [3.147, 10.459, 12.659], [5.816, 10.239, 8.157], [1.142, 0.468, 5.969], [5.389, 8.264, 13.2], [9.658, 3.0, 8.408], [4.913, 1.884, 12.394], [2.437, 2.69, 5.975], [2.543, 4.512, 12.523], [10.167, 6.987, 8.155], [7.484, 5.575, 11.029], [4.238, 3.993, 10.422], [4.74, 3.309, 14.632], [7.506, 3.908, 5.061], [2.136, 8.77, 10.416], [6.327, 0.443, 9.931], [3.308, 9.922, 7.279], [2.079, 9.798, 14.871], [5.055, 7.336, 6.116], [0.825, 9.636, 9.951], [7.54, 9.175, 8.149], [6.422, 5.794, 9.828], [7.392, 1.14, 11.158], [8.352, 9.803, 7.025], [3.679, 5.028, 11.52], [1.452, 8.335, 6.375], [1.031, 9.946, 8.375], [2.332, 7.209, 10.023], [3.332, 1.523, 10.411], [5.306, 8.948, 5.893], [3.487, 6.47, 10.812], [5.71, 6.174, 14.75], [5.923, 6.235, 5.251], [10.247, 4.506, 8.561], [1.723, 9.815, 6.953], [6.281, 4.722, 5.822], [6.855, 5.044, 7.311], [4.933, 3.802, 5.894], [8.547, 2.899, 7.23], [9.44, 5.187, 6.157], [0.447, 2.175, 7.823], [0.943, 2.064, 6.254], [4.836, 10.209, 6.851], [4.088, 0.699, 11.605], [8.235, 2.526, 11.111], [9.811, 4.942, 18.22], [1.049, 8.013, 14.814], [0.674, 6.387, 23.876], [0.668, 8.828, 23.937], [9.423, 2.441, 23.514], [2.419, 6.436, 21.917], [4.169, 6.386, 23.874], [2.42, 1.188, 21.933], [2.419, 7.682, 23.506], [1.427, 3.822, 18.41], [0.821, 5.12, 20.291], [9.42, 9.161, 22.124], [5.993, 5.334, 18.1], [5.922, 2.44, 23.515], [4.143, 0.248, 20.214], [7.686, 9.461, 18.452], [7.286, 2.93, 16.884], [2.536, 6.409, 19.788], [5.917, 6.44, 21.916], [6.293, 8.05, 18.69], [0.673, 5.023, 22.399], [2.42, 3.906, 22.118], [7.671, 8.829, 23.939], [0.671, 3.585, 23.934], [7.659, 0.12, 20.294], [9.42, 7.684, 23.507], [6.077, 0.318, 18.096], [0.925, 7.636, 19.616], [7.084, 2.218, 13.983], [4.186, 5.192, 20.332], [0.858, 3.5, 16.561], [9.703, 6.35, 19.773], [4.17, 10.275, 22.415], [7.719, 9.199, 16.544], [9.423, 6.436, 21.92], [10.051, 4.855, 15.955], [7.672, 10.276, 22.417], [5.922, 3.911, 22.12], [7.672, 1.143, 23.892], [2.421, 2.438, 23.515], [0.67, 10.275, 22.416], [9.424, 3.906, 22.116], [7.674, 5.023, 22.396], [0.674, 1.141, 23.892], [4.169, 8.827, 23.935], [0.402, 9.187, 18.403], [4.172, 1.141, 23.891], [2.21, 10.168, 18.306], [4.016, 7.683, 19.565], [9.47, 1.031, 14.491], [9.435, 0.192, 18.236], [5.922, 9.165, 22.128], [7.674, 3.586, 23.93], [5.921, 1.192, 21.933], [5.92, 7.683, 23.506], [3.011, 2.613, 18.821], [7.724, 4.335, 18.131], [9.086, 8.066, 18.97], [4.17, 5.022, 22.398], [2.42, 9.161, 22.124], [7.899, 2.764, 19.549], [9.422, 1.187, 21.934], [0.54, 10.432, 20.319], [7.669, 6.388, 23.87], [0.471, 8.286, 16.678], [2.28, 1.06, 19.792], [7.744, 5.578, 20.112], [4.631, 8.733, 16.204], [4.17, 3.584, 23.931], [9.363, 1.39, 19.866], [4.019, 9.245, 14.418], [5.728, 6.419, 19.743], [2.943, 7.398, 14.276], [0.55, 2.406, 19.61], [6.8, 4.268, 15.125], [5.189, 0.571, 14.686], [7.195, 0.769, 16.002], [8.789, 9.652, 11.722], [3.212, 5.188, 14.426], [0.946, 6.442, 10.389], [10.453, 8.91, 13.402], [8.179, 5.561, 16.42], [0.819, 5.936, 14.941], [6.548, 7.31, 16.459], [9.272, 2.379, 12.349], [2.391, 5.509, 18.058], [0.93, 0.321, 13.293], [8.902, 6.177, 10.551], [5.921, 1.635, 19.752], [4.334, 9.392, 18.227]]}, "structure_after_r2SCAN": {"cell_angstrom": [10.5, 10.5, 29.0], "elements": "O Si O Si O O Si Si O Si O Si O O O O Si O O O O Si Si O O O Si O O O O O Si O O O O Si O O O O Si O O Si Si Si O O O Si O O Si O O O O O O Si Si O O O O O Si Si Si Si O Hf O O Hf O O O Hf Hf O O O Hf O Hf O Hf O O Hf O O O O Hf O O O O O Hf Hf O O Hf Hf O O Hf Hf O Hf O O Hf O O O O O O O O Hf O Hf O Hf O O O O O O Hf O O O Hf Hf Hf O O Ca O Ca Ca Y O O O O Ca O O Y O Y Y", "tags": "001110000111110001010111100110010101011101101011111100110110000000000011112222222112121111212222121111112121222222222121111222211122121211112111111111111111111111", "positions_angstrom": [[10.264, 2.8, 5.338], [2.263, 7.018, 6.883], [4.903, 5.384, 12.709], [8.897, 1.982, 13.821], [7.275, 6.3, 12.351], [3.798, 2.827, 8.128], [10.419, 5.594, 7.378], [8.931, 3.667, 5.847], [3.517, 6.931, 5.88], [5.973, 6.477, 13.322], [5.824, 1.931, 9.452], [4.322, 2.549, 9.622], [7.391, 3.924, 11.126], [5.325, 10.162, 10.822], [2.628, 7.058, 8.463], [5.298, 7.05, 7.704], [6.586, 6.3, 8.296], [9.457, 3.036, 14.917], [7.691, 7.498, 8.361], [10.026, 8.522, 10.136], [1.378, 5.684, 6.7], [10.08, 6.926, 9.775], [5.51, 1.774, 14.019], [9.16, 2.443, 9.79], [0.461, 0.084, 11.125], [4.754, 1.205, 6.186], [3.985, 2.627, 6.523], [7.656, 9.842, 9.577], [3.364, 10.21, 12.675], [5.816, 10.239, 8.157], [1.142, 0.468, 5.969], [5.585, 8.031, 13.356], [9.658, 3.0, 8.408], [5.036, 1.703, 12.493], [2.437, 2.69, 5.975], [2.659, 4.386, 12.593], [10.167, 6.987, 8.155], [7.493, 5.524, 10.952], [4.282, 3.934, 10.456], [4.931, 3.083, 14.762], [7.506, 3.908, 5.061], [2.162, 8.7, 10.417], [6.372, 0.41, 9.808], [3.308, 9.922, 7.279], [2.36, 9.461, 14.997], [5.055, 7.336, 6.116], [0.853, 9.566, 9.941], [7.64, 9.14, 8.072], [6.38, 5.853, 9.829], [7.428, 1.126, 11.13], [8.341, 9.718, 6.857], [3.761, 4.961, 11.582], [1.452, 8.335, 6.375], [1.031, 9.946, 8.375], [2.365, 7.132, 10.036], [3.454, 1.436, 10.47], [5.306, 8.948, 5.893], [3.496, 6.399, 10.881], [6.205, 5.874, 14.798], [5.923, 6.235, 5.251], [10.247, 4.506, 8.561], [1.723, 9.815, 6.953], [6.281, 4.722, 5.822], [6.855, 5.044, 7.311], [4.933, 3.802, 5.894], [8.547, 2.899, 7.23], [9.44, 5.187, 6.157], [0.447, 2.175, 7.823], [0.943, 2.064, 6.254], [4.836, 10.209, 6.851], [4.228, 0.556, 11.624], [8.213, 2.539, 11.072], [10.33, 4.543, 18.359], [1.404, 7.623, 15.022], [1.276, 6.022, 24.064], [1.271, 8.463, 24.125], [10.025, 2.075, 23.703], [3.021, 6.071, 22.105], [4.771, 6.02, 24.062], [3.022, 0.823, 22.121], [3.022, 7.317, 23.694], [1.983, 3.439, 18.546], [1.402, 4.722, 20.459], [10.022, 8.796, 22.312], [6.515, 5.007, 18.305], [6.524, 2.075, 23.703], [4.731, -0.11, 20.399], [8.276, 9.109, 18.574], [7.484, 2.519, 17.237], [3.118, 6.0, 19.974], [6.519, 6.075, 22.104], [6.864, 7.694, 18.825], [1.275, 4.658, 22.587], [3.022, 3.541, 22.306], [8.273, 8.464, 24.127], [1.273, 3.22, 24.122], [8.25, -0.266, 20.462], [10.022, 7.319, 23.696], [6.616, -0.081, 18.305], [1.495, 7.226, 19.81], [7.226, 1.957, 14.138], [4.786, 4.829, 20.526], [1.402, 3.108, 16.702], [10.275, 5.954, 19.929], [4.773, 9.91, 22.603], [8.203, 8.921, 16.66], [10.025, 6.071, 22.108], [10.461, 4.327, 16.096], [8.274, 9.911, 22.606], [6.524, 3.546, 22.308], [8.274, 0.778, 24.08], [3.023, 2.073, 23.703], [1.273, 9.91, 22.604], [10.026, 3.541, 22.304], [8.276, 4.658, 22.585], [1.276, 0.776, 24.08], [4.771, 8.462, 24.124], [0.984, 8.8, 18.63], [4.774, 0.776, 24.079], [2.783, 9.788, 18.506], [4.579, 7.303, 19.75], [9.486, 0.489, 13.822], [10.035, -0.2, 18.431], [6.524, 8.8, 22.316], [8.276, 3.22, 24.118], [6.523, 0.827, 22.121], [6.522, 7.318, 23.694], [3.569, 2.239, 18.957], [8.202, 3.951, 18.337], [9.634, 7.682, 19.17], [4.772, 4.657, 22.586], [3.022, 8.796, 22.312], [8.517, 2.386, 19.753], [10.024, 0.822, 22.122], [1.139, 10.065, 20.521], [8.271, 6.023, 24.058], [0.941, 7.905, 16.923], [2.867, 0.7, 19.966], [8.312, 5.19, 20.293], [5.145, 8.551, 16.335], [4.772, 3.218, 24.119], [9.959, 0.998, 20.057], [4.293, 8.983, 14.604], [6.31, 6.089, 19.934], [3.303, 7.048, 14.602], [1.129, 2.026, 19.766], [7.005, 3.89, 15.453], [5.318, 0.36, 14.785], [7.218, 0.365, 16.156], [8.81, 9.789, 11.674], [3.376, 4.835, 14.517], [0.971, 6.37, 10.375], [10.868, 8.382, 13.538], [8.61, 5.079, 16.581], [1.129, 5.514, 15.104], [7.049, 7.003, 16.532], [9.173, 2.624, 12.37], [2.962, 5.123, 18.234], [1.182, -0.212, 13.272], [8.92, 6.069, 10.457], [6.54, 1.266, 19.926], [4.894, 9.013, 18.438]]}, "run_times": ["melt and quench of 2 cells with the learned potential PET-MAD, 64 runs (162 atoms): 2,284 to 5,014 s each on 4 vCPUs (AMD EPYC, Intel Xeon).", "r²SCAN relaxation, 128 runs (162 atoms): 101 to 951 s each on 16 vCPUs (AMD EPYC, Intel Xeon).", "HSE06 single point, 4 runs (162 atoms): 421 to 576 s each on 16 vCPUs (AMD EPYC)."]}